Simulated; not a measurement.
{"formula": "C9H16CuN2O7", "space_group": "P-1", "property": "band gap", "method": {"name": "HSE06, without phonons or spin–orbit coupling", "program": "dft", "known_error": "In our tests on nine magnetic oxides of copper, HSE06's gap was always wider than the measured one, by 1.4 eV on average."}, "notes": ["The least direct gap is taken within one spin.", "Excitations within a partly filled d shell can absorb light far below this gap.", "Coordinates of k are in the reciprocal axes of the conventional cell.", "The remaining notes are on the crystal's structure and ground state.", "r²SCAN binds monovalent Cu in oxides too weakly against divalent Cu and the metal, by about 0.1 eV for each Cu atom in our test against measurement. So it makes Cu₂O unstable against CuO and Cu, though the real one is stable.", "r²SCAN+rVV10 can choose the wrong magnetic order, or give one to a crystal that really has none."], "caution": "The crystal's structure or ground state is in some doubt; see the notes after the results.", "structure": {"cell": {"a": 7.668, "b": 8.63, "c": 10.33, "alpha": 74.62, "beta": 70.39, "gamma": 79.61}, "sites": [["N", "2i", 0.0623, 0.4355, 0.2521], ["N", "2i", 0.1832, 0.1701, 0.4092], ["H", "2i", 0.013, 0.086, 0.7535], ["H", "2i", 0.0357, 0.7693, 0.001], ["H", "2i", 0.1156, 0.3555, 0.7465], ["H", "2i", 0.1645, 0.032, 0.8348], ["H", "2i", 0.1759, 0.0521, 0.4617], ["H", "2i", 0.1766, 0.8856, 0.6746], ["H", "2i", 0.1892, 0.0991, 0.2285], ["H", "2i", 0.2765, 0.2151, 0.4378], ["H", "2i", 0.2678, 0.002, 1.0149], ["H", "2i", 0.3171, 0.6148, 0.8645], ["H", "2i", 0.3357, 0.7615, 0.609], ["H", "2i", 0.4122, 0.1067, 0.8999], ["H", "2i", 0.4061, 0.1484, 0.221], ["H", "2i", 0.4238, 0.3404, 0.9853], ["H", "2i", 0.4313, 0.3625, 0.7552], ["H", "2i", 0.4701, 0.709, 0.402], ["Cu", "2i", 0.0471, 0.6761, 0.5492], ["C", "2i", 0.0033, 0.5826, 0.1885], ["C", "2i", 0.0897, 0.6512, 0.0489], ["C", "2i", 0.2089, 0.3498, 0.1792], ["C", "2i", 0.244, 0.5647, 0.9738], ["C", "2i", 0.2558, 0.1823, 0.2559], ["C", "2i", 0.2982, 0.7693, 0.2696], ["C", "2i", 0.3043, 0.4121, 0.0398], ["C", "2i", 0.3716, 0.491, 0.4095], ["C", "2i", 0.4405, 0.6534, 0.3289], ["O", "2i", 0.0848, 0.9927, 0.7954], ["O", "2i", 0.1299, 0.7844, 0.3484], ["O", "2i", 0.2203, 0.4872, 0.511], ["O", "2i", 0.2257, 0.831, 0.594], ["O", "2i", 0.2829, 0.0838, 0.9274], ["O", "2i", 0.352, 0.8475, 0.1458], ["O", "2i", 0.4641, 0.366, 0.3745]], "relaxed_in": "r²SCAN+rVV10", "starting_structure": "a measured one from the Crystallography Open Database"}, "values": {"band_gap_eV": 4.26, "gap_type": "between opposite spins", "valence_top_at": "zone-boundary point k = (0, 0.5, 0.5)", "conduction_bottom_at": "zone-boundary point k = (0.5, 0.5, 0.5)", "least_direct_gap_eV": 4.52, "least_direct_gap_at": "zone-boundary point k = (0.5, 0.5, 0.5)", "sizes_of_the_largest_moments_within_atomic_spheres_μB": {"Cu": 0.74}}, "ground_state": {"method": "r²SCAN+rVV10", "program": "dft", "energy_above_hull_meV_per_atom": 135, "band_gap_eV": 1.9, "magnetic_order": "ferromagnetic", "kind_of_order_is_decided_in_this_method": false}, "notes_on_the_results": {"notes": ["The valence top is in the majority spin, and the conduction bottom in the other.", "The remaining notes are on the crystal's structure and ground state.", "The magnetic order is undecided, since the lowest states are too close to rank with confidence."]}, "run_times": {"this_property": ["HSE06 single point with band energies (70 atoms, 12 k-points, bands at 7 k-points, spin-polarised): 85 s on 32 vCPUs (Intel Xeon)."]}}